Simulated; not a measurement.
{"series": "The hop of an interstitial Pt in crystals with a gap, at the charge 0", "what_changes": "the host", "about": "These values are gathered from the members' own records, and the series may have further members that aren't given here. A pair of members is compared in the methods that have both. The methods disagree on it if two put it in opposite orders, each by more than any stated margin, and it's otherwise too close to tell if one is within that margin. Signs are counted likewise. A percentage is null where the mean size is within the margin. Agreement between methods doesn't show that they're right.", "quantities": [{"quantity": "the migration volume, in Å³", "methods_and_checks": ["Plane-wave PAW DFT, from supercells' stresses, with each method on its own lattice. This kind missed its check against measurements. The main methods missed five measured migration volumes, all small, by 93% of their mean size on average. Only one was in a host with a gap, germanium, where r²SCAN has the right sign but over twice the size. No saddle's anisotropy was checked. A migration volume can depend on the supercell's size, mostly in oxides and Ge. In r²SCAN a larger supercell changed 13 of 77 migration volumes by over 10% and 0.5 Å³, with a median of 19% among those. Ten of them were among the 32 in oxides, and two among the five in Ge."], "members": [{"member": "3C-SiC", "r²SCAN": 0.8, "HSE06": 1.1}, {"member": "4H-SiC", "PBEsol": 1.3}, {"member": "In0.5Ga0.5As ordered in (001) planes", "r²SCAN": -0.8, "DD-r²SCAN": -0.9}, {"member": "SiGe ordered as zinc blende", "r²SCAN": -4.2, "HSE06": -4.0, "PBEsol": -4.3}, {"member": "bixbyite Sc2O3"}, {"member": "bixbyite Y2O3"}, {"member": "diamond", "note": "The atom that moves most is C. In its lowest form the added Pt has taken a site of C, and the lattice nearby has made room for the C that it ousted.", "r²SCAN": 1.2, "HSE06": 1.1, "PBEsol": 1.0}, {"member": "fluorite-type CaF2", "r²SCAN": -0.9, "HSE06": -1.7}, {"member": "germanium"}, {"member": "hexagonal La2O3"}, {"member": "orthorhombic Si2N2O"}, {"member": "polar Hf0.5Zr0.5O2 with its cations ordered", "HSE06": 0.0}, {"member": "quartz-type GeO2", "note": "The stress and the energies under pressure disagree on this volume."}, {"member": "rhombohedral LaAlO3", "note": "This volume probably depends on the supercell.", "HSE06": 0.0}, {"member": "rock-salt MgO"}, {"member": "silicon", "HSE06": -5.0, "PBEsol": -4.8}, {"member": "wurtzite AlN", "r²SCAN": 2.9, "PBEsol": 2.9}, {"member": "wurtzite BeO"}, {"member": "wurtzite GaN", "r²SCAN": 1.0, "HSE06": 0.9, "PBEsol": 0.9}, {"member": "wurtzite ZnO", "PBEsol": 0.0}, {"member": "zinc-blende BAs", "r²SCAN": 6.3, "PBEsol": 5.5}, {"member": "zinc-blende BN", "note": "The atom that moves most is B. In its lowest form the added Pt has taken a site of N, and the lattice nearby has made room for the N that it ousted.", "r²SCAN": -1.1, "HSE06": -1.1, "PBEsol": -1.2}, {"member": "zinc-blende GaAs", "r²SCAN": -1.6, "HSE06": -1.7}, {"member": "zinc-blende GaP", "PBEsol": -1.3, "DD-r²SCAN": -1.1}, {"member": "zinc-blende InP", "HSE06": -2.5, "PBEsol": -2.3}, {"member": "zinc-blende ZnS", "r²SCAN": -3.6, "HSE06": -4.0}, {"member": "zinc-blende ZnSe", "r²SCAN": -5.2, "HSE06": -6.1, "PBEsol": -4.4}, {"member": "zinc-blende ZnTe", "PBEsol": -3.5}, {"member": "zircon-type HfSiO4"}, {"member": "zircon-type ZrSiO4"}, {"member": "α-Al2O3"}, {"member": "α-quartz"}, {"member": "β-Ga2O3"}, {"member": "β-Si3N4"}, {"member": "θ-Al2O3"}]}]}